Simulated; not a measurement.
{"formula": "RbF", "space_group": "Fm-3m", "property": "the electronic and static permittivities, Born charges and optical vibrations at Γ", "method": {"name": "the dielectric response, starting from the crystal as relaxed in B3LYP", "program": "our DFT code", "run_in": "B3LYP", "as_run": ["Our DFT code calculated the response to a field and the vibrations at Γ by perturbation theory in B3LYP, for the relaxed crystal."], "by_quantity": ["birefringence: B3LYP, of the electrons alone, at long wavelengths; in size", "refractive index: B3LYP, of the electrons alone, at long wavelengths"], "in_general": "Perturbation theory gives the electronic permittivity and, except in most magnets, the Born charges. Where it can't take the ground state's functional, another stands in. Harmonic vibrations give the ions' part. Against measurements, r²SCAN's electronic permittivity was typically 5% off (HSE06's 2%), at worst 31% high or 66% low, and the top frequency 3%. Across 120 crystals, r²SCAN's static permittivity was typically 4% off below 20, and 21% above. Our DFT code gives the electrons' response and force constants. A repeat uses VASP. Our own scripts take slopes where runs give only forces or Berry phases, impose symmetry and sum rules, find the modes, and apply Gonze and Lee's formulas."}, "notes": ["Our DFT code calculated the response to a field and the vibrations at Γ by perturbation theory in B3LYP, for the relaxed crystal."], "structure": {"cell": {"a": 5.736}, "sites": [["Rb", "4a", 0, 0, 0], ["F", "4b", 0.5, 0.5, 0.5]], "relaxed_in": "B3LYP", "starting_structure": "a measured one from the Crystallography Open Database"}, "values": {"electronic_permittivity": 1.96, "static_permittivity": 6.9, "refractive_index": 1.399, "birefringence": 0, "lowest_optical_vibration_at_Γ_in_cm⁻¹": 138, "highest_vibration_at_Γ_without_the_longitudinal_shift_in_cm⁻¹": 138, "highest_vibration_at_Γ_with_the_longitudinal_shift_in_cm⁻¹": 259}, "notes_on_the_results": {"notes": ["Electronic permittivity ε∞, with the ions held: 1.96. Well below the gap and above the vibrations, the mean gives a refractive index of 1.399.", "Born charges in e, as means over directions: Rb +1.18, F −1.18.", "Static permittivity, with the ions free and the cell held: 6.92. The ions' part comes from the vibration at 138 cm⁻¹, whose kinetic energy is 82% F and 18% Rb.", "Optical vibrations at Γ, without the longitudinal shift, in cm⁻¹: 138* (×3). Those marked * are infrared-active. With the field that a long polar wave brings, the highest frequency in any direction is 259 cm⁻¹."]}, "run_times": {"this_calculation": ["Our DFT code, B3LYP DFPT Γ-point phonons with their ground state (2 atoms, 6×6×6 k-mesh): 10 s on 16 vCPUs (Intel Xeon).", "Our DFT code, B3LYP single point (2 atoms, 4×4×4 k-mesh): 2 s on 16 vCPUs (Intel Xeon).", "Our DFT code, B3LYP DFPT permittivity and Born charges with their ground state (2 atoms, 4×4×4 k-mesh): 13 s on 16 vCPUs (Intel Xeon).", "Together these used 6.7 vCPU-minutes."]}}